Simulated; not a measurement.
{"formula": "NaScCu2P2", "space_group": "P-3m1", "property": "band gap", "method": {"name": "HSE06, without phonons or spin–orbit coupling", "program": "dft", "known_error": "In our tests HSE06 closed several narrow gaps, of up to 0.3 eV, and an optical one of 0.75 eV. A zero can also be false where the real crystal has a lower symmetry."}, "structure": {"cell": {"a": 3.897, "c": 7.684}, "sites": [["Na", "1a", 0, 0, 0], ["Sc", "1b", 0, 0, 0.5], ["Cu", "2d", "1/3", "2/3", 0.2728], ["P", "2d", "1/3", "2/3", 0.7167]], "relaxed_in": "r²SCAN", "starting_structure": "a calculated one, made by putting other elements into a structure from the Materials Project or the Crystallography Open Database and relaxing it with the learned potential PET-OMat"}, "values": {"band_gap_eV": 0.0}, "ground_state": {"method": "r²SCAN", "program": "dft", "energy_above_hull_meV_per_atom": 0, "band_gap_eV": 0.0, "magnetic_order": "none"}, "run_times": {"this_property": ["HSE06 single point with band energies (6 atoms, 196 k-points, bands at 1 k-point): 15 s on 16 vCPUs (Intel Xeon)."]}}